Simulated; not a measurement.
{"formula": "SrAu2Bi2", "space_group": "I4/mmm", "property": "plasma frequency and Fermi velocity", "method": {"name": "r²SCAN+rVV10", "program": "The DFT code and BoltzTraP2 26.3.1", "known_error": "In our tests on 28 metals, its plasma frequencies missed the measured ones by 13% in the median and were mostly too high, most of all in the magnets Fe and FeSn, at 1.7 and 2.6 times the measured."}, "notes": ["BoltzTraP2 interpolated the bands from 851 irreducible k-points. The sums over the Fermi surface are at 300 K, without spin–orbit coupling. The plasma frequency is Drude's, unscreened. All electrons are taken to have one mean free path λ, which isn't calculated. Correlations that make electrons heavier are left out."], "structure": {"cell": {"a": 4.619, "c": 12.942}, "sites": [["Sr", "2a", 0, 0, 0], ["Au", "4e", 0, 0, 0.3986], ["Bi", "4d", 0, 0.5, 0.25]], "relaxed_in": "r²SCAN+rVV10", "starting_structure": "a calculated one from the Alexandria database"}, "values": {"plasma_frequency_eV": 5.67, "rms_fermi_velocity_1e5_m_per_s": 10.6, "resistivity_times_mean_free_path_1e-16_ohm_m2": 17.1, "lowest_plasma_frequency_eV": 1.93, "highest_plasma_frequency_eV": 6.8, "resistivity_times_mean_free_path_along_best_axis_1e-16_ohm_m2": 12.0, "resistivity_times_mean_free_path_along_worst_axis_1e-16_ohm_m2": 120}, "ground_state": {"method": "r²SCAN+rVV10", "program": "dft", "energy_above_hull_meV_per_atom": 63, "magnetic_order": "none"}, "notes_on_the_results": {"notes": ["The plasma frequency is 6.80 eV in the ab plane and 1.93 along c, with a root mean square of 5.67. On their own k-mesh, these sums have 0.30 states per eV and atom at the Fermi level.", "The resistivity times λ is 12.0 × 10⁻¹⁶ Ω m² in the ab plane and 120 along c, with a harmonic mean of 17.1."]}, "run_times": {"this_property": ["r²SCAN+rVV10 single point with band energies, 2 runs (5 atoms, 400 k-points): 13 s (bands at 60 k-points) and 23 s (bands at 153 k-points) on 4 vCPUs (AMD EPYC).", "r²SCAN+rVV10 single point with band energies, 5 runs (5 atoms, 400 k-points): from 9 s (bands at 338 k-points) to 13 s (bands at 851 k-points) on 16 vCPUs (AMD EPYC), summing to 51 s.", "BoltzTraP2, band interpolation and Boltzmann transport, 4 runs (5 atoms, 4 bands): from 6 s (60 irreducible k-points) to 11 s (851 irreducible k-points) on 4 vCPUs (AMD EPYC), summing to 34 s.", "Together these used 18 vCPU-minutes."]}}